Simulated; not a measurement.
{"formula": "SrS3", "space_group": "P-42_1m", "property": "surface energy and band edges", "of": {"face": "(0 0 1)", "termination": "2 S, with S at 1.11 Å beneath it as cut"}, "method": {"name": "r²SCAN on a slab, with HSE06 for the band edges that are marked so", "program": "dft", "known_error": "In our tests on ten faces, ionisation energies were on average 0.4 eV off in HSE06 and 0.8 in r²SCAN, and up to 1.1 and 1.7 too low (MgO), and seven faces' affinities 0.3 and 0.4 eV off on average, and up to 0.9 and 1.2; the surface energy is untested."}, "notes": ["The band edges are the crystal's own, and leave out the face's states in the gap.", "The cut breaks 17.5 Sr–S (3.23 Å) bonds per nm², for the two new faces together.", "The slab is bare and stoichiometric. A learned potential (PET-OMat) chose its cut and starting positions, from which r²SCAN relaxed it, with its middle held. A reconstruction may have been missed.", "The remaining notes are on the crystal's structure and ground state.", "The gap in r²SCAN is typically 20 to 30% too narrow, by our tests."], "caution": "The crystal's structure or ground state is in some doubt; see the notes after the results.", "values": {"surface_energy_J_per_m2": 0.42, "ionisation_energy_eV": 6.22, "electron_affinity_eV": 4.35, "ionisation_energy_hse06_eV": 6.65, "electron_affinity_hse06_eV": 4.07, "gap_at_face_eV": 1.38, "filled_surface_states_above_valence_top_eV": 0.49, "tensile_surface_stress_averaged_over_directions_N_per_m": 0.6, "outer_atoms_move_out_from_slab_middle_A": {"S": -0.11}}, "structure": {"cell": {"a": 6.752, "c": 3.961}, "sites": [["Sr", "2a", 0, 0, 0], ["S", "2c", 0, 0.5, 0.1936], ["S", "4e", 0.1846, 0.6846, 0.4734]], "relaxed_in": "r²SCAN", "starting_structure": "a calculated one from the Materials Cloud three-dimensional crystals database, as copied in the data set Massive Atomic Diversity", "slab": {"atoms": 40, "thickness_A": 19.8, "surface_cell": {"a": 6.75, "b": 6.75, "gamma": 90.0}}}, "ground_state": {"method": "r²SCAN", "program": "dft", "energy_above_hull_meV_per_atom": 40, "magnetic_order": "none"}, "notes_on_the_results": {"notes": ["The remaining notes are on the crystal's structure and ground state.", "Another structure of this formula, one from the Materials Project in space group Aea2, lies 7 meV per atom below the crystal."]}, "run_times": {"this_property": ["The learned potential PET-OMat, first guess at the structure, which DFT may not use (8 atoms): 7 s on 4 vCPUs (AMD EPYC).", "The learned potential PET-OMat, screening and relaxations of candidate slabs, 3 runs (at most 128 atoms): from 42 s (1 face) to 3.1 min (12 faces) on 16 vCPUs, summing to 4.5 min.", "r²SCAN relaxation in a fixed cell, 6 runs (cell with vacuum): from 11 s (16 atoms, 15 k-points, 6 steps) to 36 s (48 atoms, 9 k-points, 6 steps) on 16 vCPUs (AMD EPYC), summing to 2.1 min.", "r²SCAN single point, 11 runs: from 7 s (8 atoms, 63 k-points) to 56 s (32 atoms, 9 k-points, cell with vacuum) on 4 vCPUs (AMD EPYC), summing to 4.2 min.", "r²SCAN single point (48 atoms, 9 k-points, cell with vacuum): 21 s on 16 vCPUs (AMD EPYC).", "r²SCAN single point with band energies, 3 runs (cell with vacuum): from 22 s (40 atoms, 9 k-points, bands at 10 k-points) to 38 s (48 atoms, 9 k-points, bands at 16 k-points) on 16 vCPUs (AMD EPYC), summing to 88 s.", "r²SCAN single point with band energies, 2 runs (8 atoms, 54 k-points, bands at 1 k-point): 7 s each on 4 vCPUs (AMD EPYC).", "HSE06 single point with band energies (8 atoms, 54 k-points, bands at 3 k-points): 11 s on 16 vCPUs (AMD EPYC).", "HSE06 single point, 3 runs (cell with vacuum): from 50 s (16 atoms, 8 k-points) to 9.4 min (32 atoms, 4 k-points) on 16 vCPUs (AMD EPYC), summing to 12 min.", "Together these used 5.8 vCPU-hours.", "These runs were for 3 cuts of its faces together."]}}